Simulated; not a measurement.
{"formula": "AgCuHgSnS4", "space_group": "I-4", "property": "orbital make-up of the electronic states", "method": {"name": "r²SCAN, with Löwdin's projections of the states", "program": "our DFT code", "known_error": "In our tests on 61 crystals, our DFT code and VASP agreed within 0.05 eV on a centre and 1 point on a share nine times in ten, but another choice of orbitals often changes a share by 10 to 60% of itself, and typically moves a centre by 0.1 eV, or by 0.3 for an early metal's d and 0.7 for a metal's p."}, "notes": ["Our DFT code projects the states on free atoms' orbitals, made orthogonal by Löwdin's method, and our own script averages over energy, so counts and shares are approximate.", "A shell's centre is the mean energy of the middle 80% of its filled states, over all its element's atoms, and its marks are the means around their 10% and 90% points. Its count includes its share of the bonds, so a formally empty shell has one too.", "Energies are from the Fermi level, and states are counted down to −12 eV, or −17 for Hg 5d, Sn 5s, Sn 5p and S 3p. A shell may have gaps between its marks, so its centre is a mean and needn't be a level. Weight in a distant band can pull a mark far out, and the centre too.", "Densities of states are of both spins, and are converged to about 5%, except beside narrow peaks and in dips. Those at the Fermi level are averaged over about 0.1 eV, so beside a steep edge they take in its tail.", "The rest of the states lies in shells that aren't named, such as most elements' outer s, or in no orbital, as between the atoms. Most metals' empty p shells aren't projected on, so their neighbours' counts and shares take in part of that weight.", "These states are calculated without spin–orbit coupling, which would split Hg 5d and Sn 5p.", "The remaining notes are on the crystal's structure and ground state.", "r²SCAN puts Cu's and Ag's filled d levels too high, so such a compound's gap is typically 0.6 to 1.1 eV too narrow, and can close."], "values": {"filled_shells": {"Ag 4d": {"electrons_per_atom": 9.8, "centre_eV": -3.45, "lower_mark_eV": -4.7, "upper_mark_eV": -1.8}, "Cu 3d": {"electrons_per_atom": 9.7, "centre_eV": -1.7, "lower_mark_eV": -3.7, "upper_mark_eV": -0.6}, "Hg 5d": {"electrons_per_atom": 10.0, "centre_eV": -7.11, "lower_mark_eV": -7.5, "upper_mark_eV": -5.5}, "Sn 5s": {"electrons_per_atom": 1.2, "centre_eV": -9.03, "lower_mark_eV": -14.3, "upper_mark_eV": -4.6}, "Sn 5p": {"electrons_per_atom": 1.9, "centre_eV": null, "lower_mark_eV": null, "upper_mark_eV": -2.1}, "S 3p": {"electrons_per_atom": 4.8, "centre_eV": -3.64, "lower_mark_eV": -6.4, "upper_mark_eV": -0.9}}, "states_at_the_fermi_level_per_eV_per_atom": 0.003, "mean_states_per_eV_per_atom_in_ranges_from_the_fermi_level": {"−1.5 to 0 eV": 0.74, "−0.3 to 0 eV": 0.21, "0 to 0.3 eV": 0.001, "0 to 1.5 eV": 0.091}, "shares_at_the_fermi_level_percent": {"S 3p": 52, "Cu 3d": 35, "Ag 4d": 8, "Hg 5d": 1, "Sn 5p": 1, "the rest": 3}, "states_at_the_fermi_level_per_eV_per_atom_of_its_element": {"Ag 4d": 0.002, "Cu 3d": 0.008, "Hg 5d": 0.0, "Sn 5s": 0.0, "Sn 5p": 0.0, "S 3p": 0.003}}, "structure": {"cell": {"a": 5.741, "c": 11.132}, "sites": [["Ag", "2a", 0, 0, 0], ["Cu", "2b", 0, 0, 0.5], ["Hg", "2c", 0, 0.5, 0.25], ["Sn", "2d", 0, 0.5, 0.75], ["S", "8g", 0.2198, 0.2427, 0.6176]], "relaxed_in": "r²SCAN", "starting_structure": "a calculated one from the Open Quantum Materials Database"}, "ground_state": {"method": "r²SCAN", "program": "our DFT code", "energy_above_hull_meV_per_atom": 2, "magnetic_order": "none"}, "notes_on_the_results": {"notes": ["Part of Sn 5p lies far down, among the s bands, which pull its lower mark down to −13.6 eV, and can pull its centre too, which comes out at −6.50 eV, so neither is given as a value.", "Within 1.5 eV of the Fermi level the density of states, per eV and atom and averaged over about 0.1 eV, is highest (1.11) at −0.55 eV. It stays above half of that from −1.88 to −0.33 eV. Unaveraged, it is under 0.002, as in a gap or a very light band, from about −0.02 to +0.28 eV."]}, "run_times": {"this_property": ["Our DFT code, r²SCAN single point with density of states (8 atoms, 7×7×7 k-mesh, 13×13×13 k-mesh for the density of states): 41 s on 16 vCPUs (Intel Xeon)."]}}